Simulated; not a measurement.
{"formula": "CaRu4Ge6", "space_group": "I-42m", "property": "orbital make-up of the electronic states", "method": {"name": "r²SCAN, with Löwdin's projections of the states", "program": "our DFT code", "known_error": "In our tests on 61 crystals, our DFT code and VASP agreed within 0.05 eV on a centre and 1 point on a share nine times in ten, but another choice of orbitals often changes a share by 10 to 60% of itself, and typically moves a centre by 0.1 eV, or by 0.3 for an early metal's d and 0.7 for a metal's p."}, "notes": ["Our DFT code projects the states on free atoms' orbitals, made orthogonal by Löwdin's method, and our own script averages over energy, so counts and shares are approximate.", "A shell's centre is the mean energy of the middle 80% of its filled states, over all its element's atoms, and its marks are the means around their 10% and 90% points. Its count includes its share of the bonds, so a formally empty shell has one too.", "Energies are from the Fermi level, and states are counted down to −12 eV, or −17 for Ge 4s and Ge 4p. A shell may have gaps between its marks, so its centre is a mean and needn't be a level. Weight in a distant band can pull a mark far out, and the centre too.", "Densities of states are of both spins, and are converged to about 5%, except beside narrow peaks and in dips. Those at the Fermi level are averaged over about 0.1 eV, so beside a steep edge they take in its tail.", "The rest of the states lies in shells that aren't named, such as most elements' outer s, or in no orbital, as between the atoms. Most metals' empty p shells aren't projected on, so their neighbours' counts and shares take in part of that weight.", "The empty d shell of Ca is projected on for the shares, and not for the counts.", "The d shell of Ca is wide enough to take in part of the neighbours' states, so its weight at the Fermi level can be too high."], "structure": {"cell": {"a": 6.486, "c": 9.147}, "sites": [["Ca", "2a", 0, 0, 0], ["Ru", "8i", 0.1701, 0.1701, 0.4127], ["Ge", "4c", 0, 0.5, 0], ["Ge", "8i", 0.1794, 0.1794, 0.7023]], "relaxed_in": "r²SCAN", "starting_structure": "a calculated one from the Open Quantum Materials Database"}, "values": {"filled_shells": {"Ru 4d": {"electrons_per_atom": 7.5, "centre_eV": -2.28, "lower_mark_eV": -5.2, "upper_mark_eV": -0.6}, "Ge 4s": {"electrons_per_atom": 1.5, "centre_eV": -8.3, "lower_mark_eV": -10.2, "upper_mark_eV": -3.4}, "Ge 4p": {"electrons_per_atom": 2.6, "centre_eV": -2.91, "lower_mark_eV": -6.4, "upper_mark_eV": -0.6}}, "states_at_the_fermi_level_per_eV_per_atom": 0.29, "mean_states_per_eV_per_atom_in_ranges_from_the_fermi_level": {"−1.5 to 0 eV": 0.98, "−0.3 to 0 eV": 0.57, "0 to 0.3 eV": 0.5, "0 to 1.5 eV": 0.24}, "shares_at_the_fermi_level_percent": {"Ru 4d": 55, "Ge 4p": 32, "Ca 3d": 6, "Ge 4s": 3, "the rest": 4}, "states_at_the_fermi_level_per_eV_per_atom_of_its_element": {"Ca 3d": 0.18, "Ru 4d": 0.44, "Ge 4s": 0.016, "Ge 4p": 0.17}}, "ground_state": {"method": "r²SCAN", "program": "our DFT code", "energy_above_hull_meV_per_atom": 91, "magnetic_order": "none"}, "notes_on_the_results": {"notes": ["Within 1.5 eV of the Fermi level the density of states, per eV and atom and averaged over about 0.1 eV, is highest (1.35) at −1.25 eV. It stays above half of that from −2.23 to −0.23 eV, which reaches beyond those 1.5 eV. Within 1.5 eV of the Fermi level it is lowest (0.004) at +0.60 eV."]}, "run_times": {"this_property": ["Our DFT code, r²SCAN single point with density of states, 2 runs (11 atoms, 8×8×8 k-mesh, 14×14×14 k-mesh for the density of states): 49 to 71 s each on 16 vCPUs.", "Of these, the runs added for the analysis of the shells (methods run: r²SCAN) used 19 vCPU-minutes.", "Of these, the runs added for the analysis of the Fermi level (methods run: r²SCAN) used 13 vCPU-minutes.", "A calculation may also rest on runs that weren't added for it."]}}